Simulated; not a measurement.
{"formula": "CsHB2P2O9", "space_group": "P2_1/c", "property": "effective masses", "method": {"name": "r²SCAN without spin–orbit coupling or phonons, as the bare bands' conductivity masses, averaged over each edge's carriers at 300 K", "program": "The DFT code and BoltzTraP2 26.3.1", "known_error": "We have no test on bands as narrow as its holes', whose masses depend strongly on the functional, and whose real carriers often hop as small polarons, while in our tests the electrons' masses of 12 semiconductors were 8% off HSE06's."}, "notes": ["A carrier's mass is the harmonic mean over directions.", "The distance to the next band is the least at one k-point, among the states within 0.1 eV of the edge.", "A density-of-states mass gives the effective density of states at 300 K, and can lie under the conductivity mass where a band isn't parabolic.", "Values are capped at 50 mₑ. A heavier mass is only rough, and the interpolation's noise can make it far too light.", "Coordinates of k are in the reciprocal axes of the conventional cell.", "The remaining notes are on the crystal's structure and ground state.", "The gap in r²SCAN is typically 20 to 30% too narrow, by our tests."], "structure": {"cell": {"a": 6.83, "b": 12.399, "c": 8.998, "beta": 98.2}, "sites": [["Cs", "4e", 0.2221, 0.1188, 0.1884], ["H", "4e", 0.2758, 0.5141, 0.4024], ["B", "4e", 0.1139, 0.6365, 0.9719], ["B", "4e", 0.4247, 0.6427, 0.8613], ["P", "4e", 0.2196, 0.0397, 0.6686], ["P", "4e", 0.3628, 0.7055, 0.5593], ["O", "4e", 0.1007, 0.1331, 0.5884], ["O", "4e", 0.138, 0.5707, 0.1154], ["O", "4e", 0.1486, 0.7494, 0.0202], ["O", "4e", 0.1998, 0.0463, 0.8374], ["O", "4e", 0.234, 0.6002, 0.8677], ["O", "4e", 0.3753, 0.593, 0.5031], ["O", "4e", 0.4354, 0.0501, 0.6428], ["O", "4e", 0.4354, 0.7141, 0.7296], ["O", "4e", 0.4991, 0.7114, 0.9929]], "relaxed_in": "r²SCAN", "starting_structure": "a calculated one from the Materials Project"}, "values": {"electron_mass_mₑ": 0.53, "electron_masses_by_direction_mₑ": {"along [101]": 0.52, "along b": 0.53, "at 16° from [10−1]": 0.55}, "electron_density_of_states_mass_mₑ": 0.53, "effective_density_of_conduction_states_at_300_K_per_cm3": 9.7e+18, "conduction_bottom_at": "Γ", "distance_to_the_next_conduction_band_eV": 0.8, "hole_mass_mₑ": 30, "hole_masses_by_direction_mₑ": {"at 3° from a": 14, "along b": "over 50", "at 3° from the normal to the ab plane": "over 50"}, "hole_density_of_states_mass_mₑ": 23, "effective_density_of_valence_states_at_300_K_per_cm3": 2.7e+21, "valence_top_at": "zone-boundary point k = (0, 0.5, 0)", "distance_to_the_next_valence_band_eV": 0.0}, "ground_state": {"method": "r²SCAN", "program": "dft", "energy_above_hull_meV_per_atom": 0, "magnetic_order": "none"}, "notes_on_the_results": {"notes": ["The valence band comes within 0.02 eV of its top at Γ too.", "Holes, whose edge lies at the zone-boundary point k = (0, 0.5, 0): 13.7 mₑ at 3° from a, 62 along b and 98 at 3° from the normal to the ab plane, with a harmonic mean of 30.3. Their band comes within 0.02 eV of that edge at Γ, where the gap counts as direct. Their density-of-states mass, with all bands and valleys, is 22.6 mₑ. Two bands meet at the edge, to within 5 meV."]}, "run_times": {"this_property": ["r²SCAN single point with band energies, 7 runs (60 atoms, 12 k-points): from 9 s (bands at 1 k-point) to 1.7 min (bands at 320 k-points) on 16 vCPUs (AMD EPYC), summing to 6.1 min.", "BoltzTraP2, band interpolation and Boltzmann transport (60 atoms, 10 bands, 338 irreducible k-points): 13 s on 4 vCPUs (AMD EPYC).", "Together these used 99 vCPU-minutes."]}}